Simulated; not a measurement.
{"film": "CuAl", "face": "η₂-CuAl(001)", "precursor": "Cu(P(CH3)3)(acac)", "co_reactants": ["Al(CH3)3"], "abbreviations": {"Hacac": "acetylacetone (enol), C5H8O2", "acac": "acetylacetonate, C5H7O2"}, "about": "A calculated cycle of thermal atomic layer deposition (ALD), in growth on one face of the film itself, so it says nothing of nucleation on another material. Its values are calculated, and use a measurement only where they say so. The precursor and the process may never have been tried, and volatility wasn't calculated. * marks an adsorbed species, (g) a gas and (s) a solid. Formulas show which atoms are joined, and no multiple bonds.", "caveat": "In rev-vdW-DF2's tests of this slab with Cl, CO and an adatom, a finer k-mesh than the energies' moved an energy of adsorption by up to 0.02 eV (1.6%), a wider cell (where the site was the same) by 0.01 eV (1.1%), and more held layers by 0.05 eV (3.6%), where the percentages are of those energies' mean size. The film is taken to be this form of the crystal, though it may grow in another, or be amorphous.", "series": ["Thermal ALD on η₂-CuAl(001) with Al(CH3)3, in which the metal's precursor changes", "Thermal ALD on η₂-CuAl(001) from Cu(P(CH3)3)(acac), in which the co-reactant changes", "Thermal ALD from Cu(P(CH3)3)(acac) and Al(CH3)3, in which the film or its face changes"], "conditions": "Cu(P(CH3)3)(acac) at 10 Pa for 2 s, then Al(CH3)3 at 100 Pa for 10 s, each followed by 5 s in vacuum. Single Al(CH3)3 units are in equilibrium with larger molecules, which are taken to land as such units with no barrier.", "method": {"slab": "The slab was cut from the crystal at rev-vdW-DF2's lattice (a = 12.064, b = 4.085, c = 6.914 Å), and is 11.3 Å thick, with its lowest 70% of atoms held and Al and Cu outermost. That cell is monoclinic, with β = 124.9°. In rev-vdW-DF2 it had the lowest surface energy of 43 endings of 6 low-index faces that aren't polar, each in its smallest cell, at chemical potentials midway between those of the film's equilibria with its two neighbouring solids.", "dft": "Plane-wave PAW DFT in our DFT code. Each adsorbed fragment and each step was calculated alone on a slab about 11 to 14 Å wide. Learned potentials proposed poses and paths, and rev-vdW-DF2 gave the structures and the adsorbates' harmonic vibrations. r²SCAN+rVV10, optB88-vdW and RPBE are single points on those. optB88-vdW is close kin to rev-vdW-DF2, so their agreement shows little. RPBE has no dispersion, and can leave a molecule unbound on those structures, which acts as a false barrier to its landing, so its kinetics means little for bulky precursors.", "network": "The steps were listed by rule: the loss of each ligand, the scissions of small fragments, chosen transfers of H and of ligands, and the ways to volatile products. A step outside that list may be faster. A metal complex or silane that any of our cycles doses is taken only in the pose in which it lands, even where a step makes it on the face. Some have a form that is lower by 0.2 to about 2 eV, so such a step can be far too slow. A larger ligand breaks down only by the one or two routes that a rough search with the learned potential PET-MAD found easiest, and takes H in one order. That choice matters: for one Ru precursor, adding other cycles' carbon fragments cut the growth 7 to 600 times, and the precursor's own deposition thousands of times. The co-reactant by itself runs on all this cycle's steps, which depend on the precursor's ligands, so its own deposit, and whether growth counts as self-limited, can differ greatly between cycles on one face.", "rates": "Harmonic transition-state theory, on the adsorbates' own modes less a saddle's lowest, with those under 50 cm⁻¹ raised to that, and ideal gases with their full entropy. There's no tunnelling, and equivalent paths count once. Diffusion and a molecule's landing in its adsorbed state are assumed to have no barrier. An atom joins or leaves a solid, with no barrier, as a bare adatom. On a flat face a lone one usually lies well above the solid, so the last ligand may leave more easily at a real step or island. A metal atom can also do so with one of the face's O, as at a kink, and in a further run with one halogen. Either can give etching, which may or may not be real. Where DFT's layers of a compound film's own elements, or of Al or Zn, gather into islands, atoms also pass straight between those and the solids, which can speed etching as well as growth, though a step's values are a lone adatom's. Other atoms first have to leave theirs.", "simulation": "Our own mean-field rate equations, with 15 sites a nm² and nothing fitted to measurements, ran from the clean face for up to 100 cycles. Residues can go on building up for thousands, so even a growth that isn't marked as still changing may later fall, or stop. By-products never return, one with a metal, Si or B but no C or H leaves no faster than its vapour pressure in that functional allows (where it isn't also a reactant, and the calculated solids and 100 Pa of O2 can make it up; RPBE's is often many powers of ten above the others', and can give false etching), and the face keeps its structure. In a cycle, residues stay on top and block the face, and a solid that their chemical potentials favour is only noted. The precursor was also run by itself, on the steps that all its cycles on this face share, and once more with its metal's carbides, nitrides, oxides and phosphides free to grow and one atomic layer of the film within reach. Any carbon of its own can also become graphite, with no barrier, in a third such run, and in no other. In those three its own O, and its N except on a nitride, are crowded as its other fragments are. No other solid has a surface of its own, so the model can miss the growth of an oxide that ends a real window. The cycles ended sooner only where they repeated exactly, or were very slow to integrate. Any others are marked as still changing if their deposit varied by over 5% plus 0.005 atoms a nm² in the last 30, unless they swing. A swing's mean can depend on the time steps. The metal and each calculated compound of the film's two elements can grow, with no barrier to nucleation or to mixing, though a bare metal atom reaches a compound only through its pure solid, and one atomic layer of the earlier film can react in each cycle, or in the whole of a reactant's run by itself. Many windows rest on that depth. Bare foreign adatoms that are under 1e-20 a site name no solid, unless the face also holds islands of them, or bare carbon chains.", "crowding": "A fragment's binding weakens as in DFT's layers of it, or of one with the same two or more atoms other than H, and steeply beyond the densest, which a small cell can make too sharp for a large ligand. Any other, and NH3, is raised by the layer's spreading pressure times its van der Waals footprint, and if it's volatile by at most its binding. Any attraction in DFT's layers is left out, unless single atoms gather into islands. A gas with a calculated vapour pressure counts as volatile above 1e-4 Pa, a sharp switch that can itself start or stop the growth. Only this cycle's own layers lend their curves, so another cycle on this face may crowd the same fragment differently. A molecule that may lie on top of the layer takes almost no room, so one that evaporates slowly can pile up past a layer. A metal complex's saddle is raised as its reactants are, and any other by the mean of its two sides. There are no hydrogen bonds between unlike species, so NH3 and H2O are hindered too much. In 5678 of our rev-vdW-DF2 calculations of a fragment or a saddle in a layer of another, made after this rule was chosen, the mean rise was 0.52 eV, and 0.80 eV by this rule, whose mean error was 0.50 eV (77% of the rises' mean size). 40% of those layers were of O, CO, Cl or F, and 75% on pure metals. A full layer can jam, since a step's products need their whole size in it, which can give a false lack of growth. Growth can be very sensitive to those sizes: making one residue 7% smaller cut one cycle's a hundredfold, and giving fragments that differ only in H their own sizes, in place of one, moved some onsets by over 200 K, in several functionals alike. The model also assumes that H crowds only H, that bare metal atoms crowd only each other, that a co-reactant's own O, N, halogen, Si, B, Al or Zn species crowd only each other (but for O beside a halide or oxide precursor), and that all the rest crowd each other. In DFT's layers those groups do crowd each other. The assumption stands in for a real layer's defects and for reactions on top of it, so the groups' amounts can add up to more than a real face holds. One further run has a single group. Where a layer was calculated in two cells, and its lone fragment binds more strongly in the wider one than in the narrower, that gain is left out, as is any smaller repulsion."}, "checks_against_measurements": ["This model missed our pass mark against published processes (70% of each outcome right, and temperatures within 50 K, better than guessing their median and 75% in order). So did an earlier version, whose cases guided its changes. It ran at its own doses, on flat faces, and is fitted to no case, but wasn't built blind to any. Growth counted, self-limited or not, at any temperature that the paper tried, unless one foreign solid stayed favoured. The figures are rev-vdW-DF2's. Its new cases are too few for a pass. Of 6 processes that grew the metal, it grew it in 3, but all of those are just old cases with one more dose. In 6 that grew an oxide or a nitride, it grew no metal, but nothing else either. For 7 precursors, its temperatures of decomposition were a mean 219 K from the published ones (42% of the absolute temperature; +162 K with its sign), or 120 K (23%; +40 K) if their carbon can become graphite, against 85 K for guessing their median. Many of the published ones are only upper bounds, and one is disputed. On the old cases, which are no test of the changes, it grew the metal in 19 of the 24 that did (RPBE in 4, and rev-vdW-DF2 in 2 if every adsorbate crowds every other), and wrongly in 3 of the 11 that didn't. It was off by 78 K (16%; +58 K) in 18 lowest reported temperatures of growth, against 47 K for guessing, and by 267 K (50%; +255 K) in 8 of decomposition, or 126 K (24%; +37 K) with graphite, against 86 K. Temperatures outside 50 to 650 °C count as those ends, and without graphite 9 of the 15 precursors didn't decompose below 650 °C. Most of the processes that grew the metal burn the ligands of Ru, Rh or Ir, and none confirms the model's growth from a chloride, or of a silicide or an aluminide.", "The model also missed our pass mark on published processes for Co, Cu, Ni, Pt, W and four nitrides, with no silicide or aluminide among them. They were listed beforehand, but the model was then changed after runs on closely related cycles, and a few weren't calculated. In rev-vdW-DF2 it grew the metal in 13 of 15 that did (7 if every adsorbate crowds every other, and 4 in RPBE), though two of those were only a Cu precursor's own decomposition. The count stayed at 13 until more of nitrogen's steps were added, which made it 14, but that came after these results had been seen, so the gain is no test. It grew the metal in just 2 of 12 more that had been set aside as poorer tests. It grew a conducting nitride in 2 of 10 that did, and only from 450 °C. Of 28 that gave an oxide, another nitride or nothing, it wrongly grew the conductor in 11 (4 with that crowding), and nothing in 14. With O₂ or O₃ as the only co-reactant, all 12 processes of Co, Cu, Ni and W really gave oxides, but it gave the metal in 7. It was off by a mean 122 K (23% of the absolute temperature; +89 K with its sign) in 11 lowest reported temperatures of growth, most of all on the nitrides, against 79 K for guessing their median. In 11 temperatures of decomposition, many only bounds and none on Cu or Ni, it was off by 264 K (51%; +264 K), or 135 K (26%; +84 K) with graphite, against 66 K. Those figures count as 650 °C the 2 that didn't grow below that, and the 7 that didn't decompose (1 with graphite).", "Against the tabulated enthalpies of 26 whole reactions of 12 precursors (halides, carbonyls and RuO₄), for each molecule of precursor, the mean absolute error was 1.57 eV (47% of the mean size) in rev-vdW-DF2, 1.59 (47%) in r²SCAN+rVV10, 1.94 (57%) in optB88-vdW and 1.76 (52%) in RPBE. Every one was too far uphill in every method, so the methods' spread doesn't show this error. VASP repeated three of them in all but RPBE, and was a further 0.05 to 0.36 eV uphill (2% to 13% of the error). In rev-vdW-DF2, 93 differences between them of over 0.3 eV (5.1 on average) were 15% off, and 95% had the right sign. So rev-vdW-DF2 missed our pass mark (0.5 eV and 15%). For 3 that burn two precursors' ligands, the mean absolute error was 5.53 eV (8.9% of the mean size) in rev-vdW-DF2, 4.46 (7.1%) in r²SCAN+rVV10, 5.67 (9.1%) in optB88-vdW and 4.88 (7.8%) in RPBE. So rev-vdW-DF2 missed our pass mark (the same).", "Against 15 barriers of small molecules on Ru, Rh, Ir and NiAl, derived from measurements (three are those of functionals that match molecular beams, one of them RPBE), the mean absolute error was 0.41 eV (46% of the mean size) in rev-vdW-DF2, 0.50 (55%) in r²SCAN+rVV10, 0.35 (39%) in optB88-vdW and 0.16 (18%) in RPBE. On average rev-vdW-DF2 put the 7 from the gas 0.56 eV (77%) too low, the 5 splittings on the surface 0.29 eV (31%) too low and the 3 recombinations 0.28 eV (22%) too high. In rev-vdW-DF2, 29 differences between them of over 0.2 eV (0.87 on average) were 58% off, and 86% had the right sign. So rev-vdW-DF2 missed our pass mark (0.2 eV and 25%, with differences under 50% off and 85% right in sign). RPBE met it. Trends between faces are barely tested. No measured case had a halogen, a precursor or a large ligand, or was on Mo or a silicide.", "Against 9 binding energies of H, O and small molecules on Ru, Rh and Ir, derived from measurements, the mean absolute error was 0.33 eV (29% of the mean size) in rev-vdW-DF2, 0.49 (43%) in r²SCAN+rVV10, 0.33 (29%) in optB88-vdW and 0.29 (25%) in RPBE. In rev-vdW-DF2, all of them were too strong. RPBE's error is mostly that of NH₃ and two alkanes, which it binds too weakly or not at all. In rev-vdW-DF2, 7 differences between them of over 0.2 eV (0.61 on average) were 25% off, and 100% had the right sign. So rev-vdW-DF2 missed our pass mark (0.2 eV and 25%, with differences under 50% off and 85% right in sign). Trends between faces are barely tested. No measured case had a halogen, a precursor or a large ligand, or was on Mo or a compound."], "this_network": {"fragments": 80, "steps": {"with a saddle": 107, "with an estimated top": 2}, "layers": 16}, "how_steps_are_given": "Each functional's list is the reaction energy and the barrier (electronic, in eV), and log10 of the rate constant per second at 200, 300 and 400 °C. All are for the bare face, and count from reactants that lie apart, so crowding changes them. A rate is the constant times each reactant's coverage, and a landing's is for one site at its dose's pressure. The bonds and the prefactor are rev-vdW-DF2's, and the prefactor goes with the electronic barrier at 300 °C. The lists of fastest steps rank only scissions, chosen transfers and desorption, and not additions or most other reverse steps, which may be faster.", "cycle": {"simulation": "rev-vdW-DF2's at 350 °C", "outcome": "growth, off the film's composition, with solid C favoured; the co-reactant by itself, from the clean face, goes on depositing its own metal", "its last cycle's balance for each Cu atom, to two figures, without traces but with side reactions, which an endless supply of gas can make huge": "Cu(P(CH3)3)(acac)(g) + 3.1 Al(CH3)3(g) → 0.022 Cu2Al3(s) + 0.92 CuAl2(s) + 0.033 CuAl(s) + 0.99 Al(acac)(CH3)2(g) + P(CH3)3(g) + 7.3 CH3(g)", "route": "One closed route along that cycle's net flows, for one unit of CuAl2. Others run beside it, so its net reaction needn't be the balance.", "net": {"reaction": "Cu(P(CH3)3)(acac)(g) + 3 Al(CH3)3(g) → CuAl2(s) + Al(acac)(CH3)2(g) + P(CH3)3(g) + 7 CH3(g)", "electronic energy, and free energy at 200, 300 and 400 °C with each gas at 1 bar, in eV": {"rev-vdW-DF2": [9.71, 6.13, 5.51, 4.89], "r²SCAN+rVV10": [8.38, 4.8, 4.18, 3.57], "optB88-vdW": [9.73, 6.15, 5.53, 4.92], "RPBE": [9.22, 5.64, 5.02, 4.41]}, "agreement": "The functionals agree on the sign at 300 °C, where they differ by up to 1.35 eV, or 27% of its mean size.", "by_other_methods": {"about": "Enthalpy at 298 K, partly from measurement. The gases and the solid's free atoms are in each method, in Gaussians, with rev-vdW-DF2's vibrations. The atoms condense by their elements' measured enthalpies of sublimation (CRC Handbook, 2000), and a compound forms from its elements in rev-vdW-DF2. It has no spin–orbit coupling, whose lowering of a heavy atom would put deposition further downhill. No rate or simulation uses it. Against the tabulated enthalpies of 12 reductions of gaseous halides and oxides by H₂, the mean absolute error was 0.46 eV (20% of the mean size) in ωB97M-V, 0.55 (23%) in ωB97M(2) and 0.35 (15%) in CCSD(T). So ωB97M-V missed our pass mark (0.5 eV and 15%). On the 26 reactions by which the slabs' methods were checked, the mean absolute error was 0.72 eV (21% of the mean size) in ωB97M-V, 0.85 (25%) in ωB97M(2) and 0.32 (9.4%) in CCSD(T). On the 3 that burn ligands, the mean absolute error was 1.68 eV (2.7% of the mean size) in ωB97M-V, 1.68 (2.7%) in ωB97M(2) and 0.32 (2.1%) in CCSD(T) (on the 1 that gave a value). No scored case had Rh or Ir.", "enthalpy_at_25_°C_eV": {"CCSD(T)": 9.23, "ωB97M-V": 9.48, "ωB97M(2)": 9.82}}}, "doses": [{"dose": "Cu(P(CH3)3)(acac)", "sum": "Cu(P(CH3)3)(acac)(g) + 2 Al* → CuAl(s) + Al(acac)* + P(CH3)3(g)", "steps": [{"step": "Cu(P(CH3)3)(acac)(g) → Cu(P(CH3)3)(acac)*", "rev-vdW-DF2": [-3.27, 0.0, 3.7, 3.7, 3.6], "r²SCAN+rVV10": [-3.6, 0.0, 3.7, 3.7, 3.6], "optB88-vdW": [-3.49, 0.0, 3.7, 3.7, 3.6], "RPBE": [-1.33, 0.0, 3.7, 3.7, 3.6]}, {"step": "Cu(P(CH3)3)(acac)* → Cu(P(CH3)3)* + acac*", "rev-vdW-DF2": [-0.61, 0.29, 9.2, 9.8, 10.2], "r²SCAN+rVV10": [-0.53, 0.43, 7.8, 8.6, 9.2], "optB88-vdW": [-0.61, 0.24, 9.7, 10.2, 10.6], "RPBE": [-0.96, 0.07, 11.5, 11.7, 11.8], "bonds_at_the_saddle": "Cu–O 3.00 Å", "log10_prefactor": 12.3}, {"step": "Al* + acac* → Al(acac)*", "note": "Its top is the highest of several saddles.", "rev-vdW-DF2": [-0.51, 0.72, 4.9, 6.2, 7.2], "r²SCAN+rVV10": [-0.54, 0.8, 4.0, 5.5, 6.5], "optB88-vdW": [-0.51, 0.75, 4.5, 5.9, 6.9], "RPBE": [0.03, 0.57, 6.5, 7.5, 8.3], "bonds_at_the_saddle": "Al–O 1.79 Å", "log10_prefactor": 12.5}, {"step": "Cu(P(CH3)3)* → Cu* + P(CH3)3*", "rev-vdW-DF2": [0.34, 0.83, 3.8, 5.4, 6.4], "r²SCAN+rVV10": [0.5, 0.99, 2.1, 4.0, 5.2], "optB88-vdW": [0.28, 0.77, 4.4, 5.8, 6.8], "RPBE": [0.43, 0.99, 2.1, 3.9, 5.2], "bonds_at_the_saddle": "Cu–P 3.75 Å", "log10_prefactor": 12.6}, {"step": "P(CH3)3* → P(CH3)3(g)", "rev-vdW-DF2": [1.37, 1.37, 2.6, 5.0, 6.5], "r²SCAN+rVV10": [1.52, 1.52, 1.0, 3.6, 5.4], "optB88-vdW": [1.42, 1.42, 2.0, 4.5, 6.1], "RPBE": [0.62, 0.62, 10.6, 11.5, 12.1], "log10_prefactor": 17.0}, {"step": "Cu* → Cu(s)", "reaction_energy_eV": {"rev-vdW-DF2": -0.56, "r²SCAN+rVV10": -0.84, "optB88-vdW": -0.5, "RPBE": -0.47}}, {"step": "Cu(s) + Al* → CuAl(s)", "reaction_energy_eV": {"rev-vdW-DF2": -0.6, "r²SCAN+rVV10": -0.85, "optB88-vdW": -0.48, "RPBE": -0.65}}]}, {"dose": "Al(CH3)3", "sum": "CuAl(s) + Al(acac)* + 3 Al(CH3)3(g) → CuAl2(s) + Al(acac)(CH3)2(g) + 2 Al* + 7 CH3(g)", "steps": [{"step": "Al(CH3)3(g) → Al(CH3)3*", "times": "3", "rev-vdW-DF2": [-1.25, 0.0, 5.0, 4.9, 4.9], "r²SCAN+rVV10": [-1.51, 0.0, 5.0, 4.9, 4.9], "optB88-vdW": [-1.26, 0.0, 5.0, 4.9, 4.9], "RPBE": [-0.37, 0.0, 2.8, 2.4, 2.1]}, {"step": "Al(CH3)3* → Al(CH3)2* + CH3*", "times": "3", "rev-vdW-DF2": [-0.28, 0.05, 12.3, 12.4, 12.4], "r²SCAN+rVV10": [-0.12, 0.11, 11.6, 11.9, 12.0], "optB88-vdW": [-0.32, 0.03, 12.5, 12.6, 12.6], "RPBE": [-0.28, 0.04, 12.4, 12.5, 12.6], "bonds_at_the_saddle": "Al–C 2.78 Å", "log10_prefactor": 12.8}, {"step": "Al(CH3)2* → Al(CH3)* + CH3*", "times": "3", "rev-vdW-DF2": [-0.18, 0.36, 9.6, 10.2, 10.7], "r²SCAN+rVV10": [0.06, 0.47, 8.4, 9.3, 9.9], "optB88-vdW": [-0.29, 0.32, 10.1, 10.7, 11.1], "RPBE": [-0.4, 0.3, 10.3, 10.8, 11.3], "bonds_at_the_saddle": "Al–C 3.56 Å", "log10_prefactor": 13.5}, {"step": "Al(CH3)* → Al* + CH3*", "times": "3", "rev-vdW-DF2": [-0.15, 0.39, 7.7, 8.5, 9.0], "r²SCAN+rVV10": [-0.12, 0.43, 7.3, 8.1, 8.7], "optB88-vdW": [-0.17, 0.39, 7.8, 8.5, 9.0], "RPBE": [0.01, 0.63, 5.2, 6.3, 7.1], "bonds_at_the_saddle": "Al–C 3.16 Å", "log10_prefactor": 11.9}, {"step": "Al(acac)* + CH3* → Al(acac)(CH3)*", "rev-vdW-DF2": [-0.61, 1.14, 1.2, 3.4, 4.9], "r²SCAN+rVV10": [-0.82, 1.02, 2.6, 4.5, 5.8], "optB88-vdW": [-0.6, 1.24, 0.2, 2.6, 4.2], "RPBE": [-0.71, 0.7, 5.9, 7.2, 8.2], "bonds_at_the_saddle": "Al–C 2.72 Å", "log10_prefactor": 13.4}, {"step": "Al(acac)(CH3)* + CH3* → Al(acac)(CH3)2*", "rev-vdW-DF2": [0.51, 0.87, 2.4, 4.0, 5.1], "r²SCAN+rVV10": [0.46, 0.82, 2.9, 4.4, 5.5], "optB88-vdW": [0.53, 0.89, 2.2, 3.8, 5.0], "RPBE": [0.68, 1.07, 0.3, 2.3, 3.6], "bonds_at_the_saddle": "Al–C 2.07 Å", "log10_prefactor": 11.6}, {"step": "Al(acac)(CH3)2* → Al(acac)(CH3)2(g)", "rev-vdW-DF2": [2.21, 2.21, -2.8, 1.2, 4.1], "r²SCAN+rVV10": [2.38, 2.38, -4.7, -0.3, 2.7], "optB88-vdW": [2.42, 2.42, -5.1, -0.7, 2.4], "RPBE": [0.32, 0.32, 13.0, 13.1, 13.1], "log10_prefactor": 20.7}, {"step": "CuAl(s) + Al* → CuAl2(s)", "reaction_energy_eV": {"rev-vdW-DF2": -0.21, "r²SCAN+rVV10": -0.38, "optB88-vdW": -0.08, "RPBE": -0.27}}, {"step": "CH3* → CH3(g)", "times": "7", "rev-vdW-DF2": [2.46, 2.46, -9.4, -5.0, -2.0], "r²SCAN+rVV10": [2.31, 2.31, -7.8, -3.7, -0.9], "optB88-vdW": [2.5, 2.5, -9.7, -5.3, -2.2], "RPBE": [2.09, 2.09, -5.4, -1.8, 0.8], "log10_prefactor": 16.6}]}]}, "competing_reactions": {"fastest_steps_of_each_reactant_and_ligand": {"Cu(P(CH3)3)(acac)*": [{"step": "Cu(P(CH3)3)(acac)* → Cu(P(CH3)3)* + acac*", "values": "as above"}, {"step": "Cu(P(CH3)3)(acac)* → Cu(CH3C(O)CHC(CH2)O)(P(CH3)3)* + H*", "rev-vdW-DF2": [-0.7, 0.63, 6.4, 7.3, 8.0], "r²SCAN+rVV10": [-0.66, 0.73, 5.3, 6.4, 7.2], "optB88-vdW": [-0.79, 0.57, 7.0, 7.8, 8.4], "RPBE": [-0.48, 0.76, 5.0, 6.2, 7.0], "bonds_at_the_saddle": "C–H 1.60 Å", "log10_prefactor": 12.8}, {"step": "Cu(P(CH3)3)(acac)* → Cu(acac)* + P(CH3)3*", "rev-vdW-DF2": [-0.35, 0.76, 4.5, 5.9, 6.9], "r²SCAN+rVV10": [-0.25, 0.8, 4.2, 5.6, 6.6], "optB88-vdW": [-0.4, 0.76, 4.6, 6.0, 6.9], "RPBE": [-0.18, 0.85, 3.6, 5.2, 6.2], "bonds_at_the_saddle": "Cu–P 3.60 Å", "log10_prefactor": 12.6}, {"step": "Cu(P(CH3)3)(acac)* → Cu(P(CH3)3)(acac)(g)", "rev-vdW-DF2": [3.27, 3.27, -15.6, -9.6, -5.5], "r²SCAN+rVV10": [3.6, 3.6, -19.1, -12.6, -8.0], "optB88-vdW": [3.49, 3.49, -17.9, -11.5, -7.1], "RPBE": [1.33, 1.33, 5.1, 7.4, 9.1], "log10_prefactor": 19.1}], "Al(CH3)3*": [{"step": "Al(CH3)3* → Al(CH3)2* + CH3*", "values": "as above"}, {"step": "Al(CH3)3* → Al(CH3)3(g)", "rev-vdW-DF2": [1.25, 1.25, 5.7, 7.9, 9.4], "r²SCAN+rVV10": [1.51, 1.51, 2.9, 5.6, 7.4], "optB88-vdW": [1.26, 1.26, 5.6, 7.8, 9.3], "RPBE": [0.37, 0.37, 13.0, 13.1, 13.1], "log10_prefactor": 18.9}], "acac*": [{"step": "acac* → CH3CCHC(CH3)O* + O*", "rev-vdW-DF2": [-0.55, 0.29, 8.9, 9.3, 9.7], "r²SCAN+rVV10": [-0.32, 0.53, 6.4, 7.3, 7.9], "optB88-vdW": [-0.67, 0.15, 10.4, 10.6, 10.7], "RPBE": [-0.16, 0.64, 5.2, 6.2, 7.0], "bonds_at_the_saddle": "C–O 1.98 Å", "log10_prefactor": 11.9}, {"step": "acac* → CH3C(CH)O* + CH3CO*", "rev-vdW-DF2": [0.01, 0.48, 7.0, 7.8, 8.3], "r²SCAN+rVV10": [0.18, 0.67, 5.0, 6.1, 6.9], "optB88-vdW": [-0.09, 0.38, 8.1, 8.6, 9.1], "RPBE": [0.03, 0.72, 4.4, 5.7, 6.5], "bonds_at_the_saddle": "C–C 2.10 Å", "log10_prefactor": 12.0}, {"step": "acac* → CH3C(O)CHC(CH2)O* + H*", "rev-vdW-DF2": [-0.42, 0.75, 5.1, 6.1, 6.9], "r²SCAN+rVV10": [-0.36, 0.93, 3.2, 4.6, 5.6], "optB88-vdW": [-0.51, 0.71, 5.5, 6.5, 7.2], "RPBE": [-0.21, 1.14, 0.9, 2.7, 4.0], "bonds_at_the_saddle": "C–H 1.64 Å", "log10_prefactor": 12.8}], "P(CH3)3*": [{"step": "P(CH3)3* → P(CH3)3(g)", "values": "as above"}, {"step": "P(CH3)3* → P(CH3)2* + CH3*", "rev-vdW-DF2": [-0.59, 1.73, -4.1, -1.0, 1.2], "r²SCAN+rVV10": [-0.48, 1.98, -6.8, -3.2, -0.7], "optB88-vdW": [-0.68, 1.69, -3.8, -0.7, 1.4], "RPBE": [-0.58, 1.86, -5.6, -2.2, 0.2], "bonds_at_the_saddle": "C–P 2.41 Å", "log10_prefactor": 14.2}], "CH3*": [{"step": "CH3* → CH2* + H*", "rev-vdW-DF2": [0.47, 1.75, -4.9, -2.0, 0.1], "r²SCAN+rVV10": [0.65, 1.89, -6.4, -3.1, -0.9], "optB88-vdW": [0.37, 1.79, -5.3, -2.3, -0.1], "RPBE": [0.61, 1.88, -6.2, -3.0, -0.8], "bonds_at_the_saddle": "C–H 1.62 Å", "log10_prefactor": 13.5}, {"step": "CH3* → CH3(g)", "values": "as above"}]}, "the_precursor_alone": {"about": "One dose and purge of the precursor on the clean face at 400 °C, in rev-vdW-DF2's simulation.", "gases_given_off_less_taken_up_per_nm2": {"Cu(P(CH3)3)(acac)(g)": -7.1, "P(CH3)3(g)": 7.1, "H2(g)": 3.1, "CH2CHCHCCH2(g)": 2.5, "CH3CHO(g)": 1.6, "CH3C(O)CHCCH2(g)": 0.53, "CH3CCH(g)": 0.48}, "left_on_each_nm2": {"O*": 8.2, "Cu*": 1.9, "Al(acac)*": 1.9, "CHCC*": 1.2}, "one_of_its_routes": "13/5 CuAl(s) + Cu(P(CH3)3)(acac)(g) → 2/5 Cu9Al4(s) + Al(acac)* + P(CH3)3(g)", "steps": [{"step": "Cu(P(CH3)3)(acac)(g) → Cu(P(CH3)3)(acac)*", "values": "as above"}, {"step": "Cu(P(CH3)3)(acac)* → Cu(P(CH3)3)* + acac*", "values": "as above"}, {"step": "Cu(P(CH3)3)* → Cu* + P(CH3)3*", "values": "as above"}, {"step": "P(CH3)3* → P(CH3)3(g)", "values": "as above"}, {"step": "Cu* → Cu(s)", "values": "as above"}, {"step": "9/5 CuAl(s) → 1/5 Cu9Al4(s) + Al*", "times": "13/9", "reaction_energy_eV": {"rev-vdW-DF2": 0.4, "r²SCAN+rVV10": 0.63, "optB88-vdW": 0.31, "RPBE": 0.45}}, {"step": "Al* + acac* → Al(acac)*", "values": "as above"}, {"step": "9/4 Cu(s) + Al* → 1/4 Cu9Al4(s)", "times": "4/9", "reaction_energy_eV": {"rev-vdW-DF2": -0.84, "r²SCAN+rVV10": -1.13, "optB88-vdW": -0.69, "RPBE": -0.91}}]}, "by_thermodynamics": {"about": "Each reactant's most favourable overall reaction by itself or with the film, whatever its rate, among the calculated solids and this network's gases, by rev-vdW-DF2's free energy at 300 °C.", "Cu(P(CH3)3)(acac)": {"reaction": "73/5 CuAl(s) + Cu(P(CH3)3)(acac)(g) → 26/15 Cu9Al4(s) + 2/3 Al2O3(s) + 4/3 Al4C3(s) + AlP(s) + 4 CH4(g)", "electronic energy, and free energy at 200, 300 and 400 °C with each gas at 1 bar, in eV": {"rev-vdW-DF2": [-10.43, -11.94, -12.18, -12.42], "r²SCAN+rVV10": [-11.51, -13.02, -13.25, -13.5], "optB88-vdW": [-11.42, -12.92, -13.16, -13.41], "RPBE": [-7.88, -9.38, -9.62, -9.86]}, "agreement": "The functionals agree on the sign at 300 °C, where they differ by up to 3.63 eV, or 30% of its mean size."}, "Al(CH3)3": {"reaction": "Al(CH3)3(g) → 1/4 Al4C3(s) + 9/4 CH4(g)", "electronic energy, and free energy at 200, 300 and 400 °C with each gas at 1 bar, in eV": {"rev-vdW-DF2": [-1.58, -1.92, -1.98, -2.05], "r²SCAN+rVV10": [-1.71, -2.04, -2.11, -2.17], "optB88-vdW": [-1.54, -1.87, -1.94, -2.01], "RPBE": [-1.28, -1.62, -1.69, -1.75]}, "agreement": "The functionals agree on the sign at 300 °C, where they differ by up to 0.42 eV, or 22% of its mean size."}}, "decomposition_in_the_gas": {"method": "Single points in Gaussian bases in our DFT code, on PBE0-D3(BJ) structures, for the single steps that a search with the learned potential OrbMol-v2 found likeliest. Saddles have transition-state theory's rates, and bonds that break without one a ceiling, from rejoining at every collision. The rates are for 10 Pa of the vapour in 100 Pa of N2, and are forward ones alone, so less is lost where the products rejoin. Surfaces, chains and routes of several steps aren't counted, and can be far faster. Against 5 measured rates of silanes' and aluminium alkyls' eliminations at high pressure, the rates were off by a mean factor of 18.1 in ωB97M-V, 19.8 in PBE0-D3(BJ) and 86.0 in r²SCAN-D4. As free-energy barriers, in ωB97M-V, 8 differences between them of over 0.2 eV (0.68 on average) were 29% off, and 100% had the right sign. So ωB97M-V missed our pass mark (tenfold, with differences under 50% off and 85% right in sign). No transition metal's rate was checked, nor the slowing at low pressure. These rates aren't in the simulation.", "Cu(P(CH3)3)(acac)": {"fastest_at_400_°C": "Cu(P(CH3)3)(acac) → Cu(acac) + P(CH3)3", "log10 of a ceiling on the calculated channels' forward rate per second at 200, 300 and 400 °C": {"ωB97M-V": [-0.7, 2.6, 4.8], "PBE0-D3(BJ)": [-2.0, 1.4, 3.9], "r²SCAN-D4": [-4.5, -0.6, 2.1], "ωB97M(2)": [-3.0, 0.6, 3.1], "CCSD(T)": [-1.6, 1.8, 4.1]}}, "Al(CH3)3": {"fastest_at_400_°C": "Al(CH3)3 → Al(CH3)2 + CH3", "log10 of a ceiling on the calculated channels' forward rate per second at 200, 300 and 400 °C": {"ωB97M-V": [-21.6, -14.8, -9.9], "PBE0-D3(BJ)": [-18.9, -12.6, -8.1], "r²SCAN-D4": [-17.6, -11.4, -7.1], "ωB97M(2)": [-21.1, -14.3, -9.6], "CCSD(T)": [-20.3, -13.7, -9.0]}}}}, "simulated_growth": {"about": "Simulated every 25 °C. Growth is the metal's atoms a nm² in the last cycle, and counts from 0.15. It's unlimited, as in chemical vapour deposition, if it's over 30 or if a dose of the precursor by itself still deposits over a quarter as much after 200 to 1,900 s of it, on the shared steps, which lack any traps or routes that this cycle's add. That deposit may then still be changing, by tenfold or more. What one reactant deposits otherwise is named at about that share, and etching is a net loss of the metal. Such rates assume an endless supply of gas. Self-limited growth needn't be saturated, since the cycle may clear the residues that stop a reactant by itself. A window is where growth is self-limited, the metal's share of the deposit is within 9 at.% of the film's, the precursor doesn't go on depositing with its residues, and no foreign solid is named. One is named only if it's favoured at the end of every dose (in unlimited growth, of the precursor's), among the elements and the incomplete set of compounds, nearly all binary, that were calculated. The face also has to hold over one atom a nm² of each of its foreign elements, even if only in whole ligands, so a solid may be favoured within a window too. Of several, the one that gains most for each of its atoms is named, though another may be more stable. Where the cycles swing, and no solid passes that test in all of them, one that passes it in over half of them is named. All four functionals put every checked deposition from a halide, a carbonyl or RuO4 too far uphill, by about half of its enthalpy's mean size, so a lack of growth, or etching, may be false even where they agree.", "doubt": "Any metal from the precursor by itself grows at this compound face's rates, though it would soon cover the face, so such growth may be false. The precursor's carbon has no sink in the model's main runs, so any that stays shuts the face, and limits the growth by assumption. A lack of deposition by the precursor alone, or a window's upper end, is therefore no sign that it's stable. In the other limit, if its carbon can also become graphite with no barrier, which may be too easy, the precursor alone still stops up to 650 °C in rev-vdW-DF2. Other residues, or fragments that don't reach bare C, can still shut the face, so that is no sign of stability either. Near or below the simulated amounts of O*, DFT's layers rebuild the face or react, so their saturation is unsure, and a real face may go on reacting.", "rev-vdW-DF2": {"outcomes": {"50 to 175 °C": "no growth of CuAl, with solid Al2O3 favoured", "200 to 300 °C": "no growth of CuAl, with solid C favoured", "325 °C": "no growth of CuAl, with solid C favoured; the co-reactant by itself, from the clean face, goes on depositing its own metal", "350 to 450 °C": "growth, off the film's composition, with solid C favoured; the co-reactant by itself, from the clean face, goes on depositing its own metal", "475 to 525 °C": "the cycles deposit an excess of the co-reactant's metal, off the film's composition, with solid C favoured; the co-reactant by itself, from the clean face, goes on depositing its own metal", "550 °C": "the cycles deposit an excess of the co-reactant's metal, off the film's composition, with solid C favoured; a dose converts or removes nearly all of the main solid within reach, so the amounts may depend on that assumed depth; the co-reactant by itself, from the clean face, goes on depositing its own metal", "575 to 650 °C": "the cycles deposit an excess of the co-reactant's metal, off the film's composition, with solid C favoured; the co-reactant by itself, from the clean face, goes on depositing its own metal"}, "°C": [100, 150, 200, 250, 300, 350, 400], "Cu in a cycle": [0, 0, 0.0066, 0.02, 0, 0.21, 0.92], "Al in a cycle": [0, 0, 0, 0.0089, 0.019, 0.42, 3.3], "Cu from the precursor alone, with no sink for its carbon": [0, 0, 0, 0, 0, 0, 0.0051], "Cu from the precursor alone, if its residues can form solids, and its carbon graphite, with no barrier": [0, 0, 0, 0, 0, 0, 0.0064], "atoms from Al(CH3)3 alone, in one dose after a long exposure of the clean face": [0, 0, 0, 0, 0.055, 1.3, 12], "still_changing_in_the_last_cycle": "275 to 325 and 450 °C", "earlier_cycles_that_did_grow_where_the_last_doesn't,_if_ten_or_more": {"300 °C": 21, "325 °C": 11}, "where_the_layer_swings_from_cycle_to_cycle_so_that_the_last_ones'_mean_is_given": "475 to 525 °C", "C left in broken ligands by its first dose": [11, 11, 10, 9.6, 4.0, 3.9, 3.6], "at_325_°C_where_the_cycles_give_no_growth": {"left_on_each_nm2": {"O*": 8.5, "Al*": 7.0, "CHCC*": 1.1}, "most_limiting_step": "Cu(P(CH3)3)(acac)* → Cu(P(CH3)3)* + acac*, in the dose and purge of Cu(P(CH3)3)(acac). Its barrier on the bare face is 0.29 eV. Made ten times faster both ways, it raises the growth a few cycles later from 0.0021 to 0.018, the most of 11 tried that pile up no residue. Over the last 20 of 200 more cycles the mean growth is 0.0073 with that haste, and 0.0009 without."}}, "r²SCAN+rVV10": {"outcomes": {"50 to 225 °C": "no growth of CuAl, with solid Al2O3 favoured", "250 °C": "self-limited growth, off the film's composition, with solid Al2O3 favoured", "275 °C": "growth, with solid Al2O3 favoured; the co-reactant by itself, from the clean face, goes on depositing its own metal", "300 °C": "no growth of CuAl, with solid C favoured; the co-reactant by itself, from the clean face, goes on depositing its own metal", "325 to 350 °C": "the cycles deposit an excess of the co-reactant's metal, with solid C favoured; the co-reactant by itself, from the clean face, goes on depositing its own metal", "375 °C": "growth, off the film's composition, with solid C favoured; the co-reactant by itself, from the clean face, goes on depositing its own metal", "400 °C": "the cycles deposit an excess of the co-reactant's metal, off the film's composition, with solid C favoured; the co-reactant by itself, from the clean face, goes on depositing its own metal", "425 to 475 °C": "the cycles deposit an excess of the co-reactant's metal, with solid Al2O3 favoured; the co-reactant by itself, from the clean face, goes on depositing its own metal", "500 to 600 °C": "the cycles deposit an excess of the co-reactant's metal, off the film's composition, with solid Al2O3 favoured; the co-reactant by itself, from the clean face, goes on depositing its own metal", "625 °C": "the cycles deposit an excess of the co-reactant's metal, off the film's composition, with solid C favoured; a dose converts or removes nearly all of the main solid within reach, so the amounts may depend on that assumed depth; the co-reactant by itself, from the clean face, goes on depositing its own metal", "650 °C": "the cycles deposit an excess of the co-reactant's metal, off the film's composition, with solid C favoured; the co-reactant by itself, from the clean face, goes on depositing its own metal"}, "°C": [100, 150, 200, 250, 300, 350, 400], "Cu in a cycle": [0, 0, 0.013, 0.28, 0.09, 0.011, 0.32], "Al in a cycle": [0, 0, 0.006, 0.15, 0.74, 8.7, 69], "Cu from the precursor alone, with no sink for its carbon": [0, 0, 0, 0, 0.0054, 0, 0], "Cu from the precursor alone, if its residues can form solids, and its carbon graphite, with no barrier": [0, 0, 0, 0, 0.0055, 0, 0], "atoms from Al(CH3)3 alone, in one dose after a long exposure of the clean face": [0, 0, 0, 0.043, 0.8, 9.1, 72], "still_changing_in_the_last_cycle": "50, 250 to 300 and 400 to 450 °C", "earlier_cycles_that_did_grow_where_the_last_doesn't,_if_ten_or_more": {"75 °C": 14, "300 °C": 69}, "C left in broken ligands by its first dose": [3.7, 14, 13, 12, 11, 5.0, 3.4], "at_225_°C_where_the_cycles_give_no_growth": {"left_on_each_nm2": {"O*": 3.0, "CH3C(CH)O*": 2.0, "CH3C(O)CHC(CH2)O*": 0.95, "Al(acac)(CH3)*": 0.75}}}, "optB88-vdW": {"outcomes": {"50 to 200 °C": "no growth of CuAl, with solid Al2O3 favoured", "225 to 325 °C": "no growth of CuAl, with solid C favoured", "350 to 375 °C": "no growth of CuAl, with solid C favoured; the co-reactant by itself, from the clean face, goes on depositing its own metal", "400 to 425 °C": "growth, off the film's composition, with solid C favoured; the co-reactant by itself, from the clean face, goes on depositing its own metal", "450 °C": "growth, off the film's composition, with solid Al2O3 favoured; the co-reactant by itself, from the clean face, goes on depositing its own metal", "475 to 550 °C": "the cycles deposit an excess of the co-reactant's metal, off the film's composition, with solid Al2O3 favoured; the co-reactant by itself, from the clean face, goes on depositing its own metal", "575 to 650 °C": "the cycles deposit an excess of the co-reactant's metal, off the film's composition, with solid C favoured; the co-reactant by itself, from the clean face, goes on depositing its own metal"}, "°C": [100, 150, 200, 250, 300, 350, 400], "Cu in a cycle": [0, 0, 0.0065, 0.022, 0.0082, 0, 0.47], "Al in a cycle": [0, 0, 0, 0.012, 0.032, 0.28, 2.7], "Cu from the precursor alone, with no sink for its carbon": [0, 0, 0, 0, 0, 0, 0], "Cu from the precursor alone, if its residues can form solids, and its carbon graphite, with no barrier": [0, 0, 0, 0, 0, 0, 0], "atoms from Al(CH3)3 alone, in one dose after a long exposure of the clean face": [0, 0, 0, 0, 0.028, 0.28, 2.9], "still_changing_in_the_last_cycle": "250 to 325, 400 and 500 to 525 °C", "earlier_cycles_that_did_grow_where_the_last_doesn't,_if_ten_or_more": {"275 °C": 12, "300 °C": 24, "325 °C": 14, "350 °C": 12, "375 °C": 16}, "where_the_layer_swings_from_cycle_to_cycle_so_that_the_last_ones'_mean_is_given": "550 to 600 °C", "C left in broken ligands by its first dose": [11, 9.8, 9.7, 8.4, 4.6, 3.7, 3.6], "at_375_°C_where_the_cycles_give_no_growth": {"left_on_each_nm2": {"Al*": 11, "O*": 8.6, "CHCC*": 0.99}, "most_limiting_step": "Cu(P(CH3)3)(acac)* → Cu(P(CH3)3)* + acac*, in the dose and purge of Cu(P(CH3)3)(acac). Its barrier on the bare face is 0.24 eV. Made ten times faster both ways, it raises the growth a few cycles later from 0.02 to 0.17, the most of 10 tried that pile up no residue. Over the last 20 of 200 more cycles the mean growth is 0.058 with that haste, and 0.0069 without."}}, "RPBE": {"outcomes": {"50 to 75 °C": "no growth of CuAl, with solid Al2O3 favoured", "100 °C": "no growth of CuAl, with solid C favoured", "125 to 250 °C": "no growth of CuAl, with solid Al2O3 favoured", "275 °C": "no growth of CuAl, with solid C favoured", "300 to 325 °C": "no growth of CuAl, with solid C favoured; the co-reactant by itself, from the clean face, goes on depositing its own metal", "350 to 475 °C": "the cycles deposit an excess of the co-reactant's metal, with solid C favoured; the co-reactant by itself, from the clean face, goes on depositing its own metal", "500 to 650 °C": "the cycles deposit an excess of the co-reactant's metal, off the film's composition, with solid C favoured; the co-reactant by itself, from the clean face, goes on depositing its own metal"}, "°C": [100, 150, 200, 250, 300, 350, 400], "Cu in a cycle": [0, 0, 0, 0.014, 0, 0, 0], "Al in a cycle": [0, 0, 0, 0.033, 0.29, 2.8, 6.7], "Cu from the precursor alone, with no sink for its carbon": [0, 0, 0, 0, 0, 0, 0], "Cu from the precursor alone, if its residues can form solids, and its carbon graphite, with no barrier": [0, 0, 0, 0, 0, 0, 0], "atoms from Al(CH3)3 alone, in one dose after a long exposure of the clean face": [0, 0, 0, 0.014, 0.28, 3.4, 29], "still_changing_in_the_last_cycle": "50, 250 to 275 and 475 °C", "C left in broken ligands by its first dose": [5.4, 9.0, 8.8, 8.0, 7.1, 1.2, 1.9], "at_325_°C_where_the_cycles_give_no_growth": {"left_on_each_nm2": {"O*": 7.6, "Al*": 6.5, "CHCC*": 0.4}, "most_limiting_step": "Cu(P(CH3)3)(acac)* → Cu(P(CH3)3)* + acac*, in the dose and purge of Cu(P(CH3)3)(acac). Its barrier on the bare face is 0.07 eV. Made ten times faster both ways, it raises the growth a few cycles later from 9.9e-05 to 0.00065, the most of 16 tried that pile up no residue. Over the last 20 of 200 more cycles the mean growth is 0.00016 with that haste, and 7.3e-05 without."}}, "rev-vdW-DF2, if every adsorbate crowds every other": {"50 to 300 °C": "no growth of CuAl, with solid Al2O3 favoured", "325 to 650 °C": "no growth of CuAl, with solid Al2O3 favoured; the co-reactant by itself, from the clean face, goes on depositing its own metal"}}, "one_simulated_cycle": {"about": "Cycle 100 of rev-vdW-DF2's simulation at 350 °C, on each nm². Only the largest amounts are given.", "doses": [{"dose": "Cu(P(CH3)3)(acac)", "gases_given_off_less_taken_up": {"P(CH3)3(g)": 0.21, "Cu(P(CH3)3)(acac)(g)": -0.21}, "left_after_its_purge": {"O*": 8.5, "Al*": 5.7, "CHCC*": 1.1, "Al(acac)*": 0.21}, "change_in_solids": {"CuAl(s)": 0.16, "CuAl2(s)": 0.021}}, {"dose": "Al(CH3)3", "gases_given_off_less_taken_up": {"CH3(g)": 1.6, "Al(CH3)3(g)": -0.66, "Al(acac)(CH3)2(g)": 0.21}, "left_after_its_purge": {"O*": 8.5, "Al*": 6.2, "CHCC*": 1.1}, "change_in_solids": {"CuAl2(s)": 0.17, "CuAl(s)": -0.15}}], "atoms_still_piling_up_in_each_cycle": {"Al": 0.028}}, "simulated_window_up_to_400_°C": {"rev-vdW-DF2": "none", "r²SCAN+rVV10": "none", "optB88-vdW": "none", "RPBE": "none", "agreement": "No functional has one.", "rev-vdW-DF2, if every adsorbate crowds every other": "none", "self-limited growth, without the window's other conditions": {"rev-vdW-DF2": "none", "r²SCAN+rVV10": "250 °C", "optB88-vdW": "none", "RPBE": "none"}}}